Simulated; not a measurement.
{"formula": "RbPbBr3", "space_group": "Pnma", "property": "refractive index and optical absorption", "method": {"name": "r²SCAN+rVV10 by independent particles, moved to HSE06's gap, without excitons, local fields, phonons or spin–orbit coupling", "program": "dft", "known_error": "In our tests on 54 crystals with direct gaps over 1.2 eV, it missed the refractive index measured below the gap by 3% on average, while Abbe numbers were about a quarter too high, and absorption near the edge was often only half the measured."}, "notes": ["If p, d or f levels of Pb form a band edge, spin–orbit coupling mixes them, which can brighten a weak or forbidden transition, though not one that parity forbids, and can shrink the spread between polarisations.", "The onsets share the error of HSE06's gap. In our tests on 56 compounds of Tl, Pb or Bi, HSE06 without spin–orbit coupling missed the measured gap by 0.5 eV on average, and was usually too wide.", "If this is a halide perovskite, its gap with the coupling is far too narrow: in our tests by 0.5 eV with germanium, and in static cubic cells by 1.1 to 2.1 with tin and 1.5 with lead.", "Coordinates of k are in the reciprocal axes of the conventional cell.", "The remaining notes are on the crystal's structure and ground state.", "Without spin–orbit coupling, the gap in r²SCAN+rVV10 of a halide of Tl or Pb is typically about 10% too narrow.", "With spin–orbit coupling a gap in r²SCAN+rVV10 is usually too narrow, so it needn't be nearer the real one than the gap without."], "caution": "Some of these results are doubtful; see the notes after them.", "values": {"refractive_index_at_long_wavelengths": 2.01, "electronic_permittivity": 4.04, "refractive_index_at_589_nm": 2.09, "refractive_index_at_589_nm_by_polarisation": {"along a": 2.05, "along b": 2.13, "along c": 2.09}, "birefringence_at_long_wavelengths": 0.068, "birefringence_at_589_nm": 0.079, "abbe_number": 18, "onset_of_direct_absorption_at_1_per_μm_eV": 3.79, "onset_above_band_gap_eV": 0.19, "onset_of_direct_absorption_at_10_per_μm_eV": 4.55, "direct_absorption_at_589_nm_per_μm": 0, "efficiency_of_an_ideal_solar_cell_0.5_μm_thick_by_direct_absorption_percent": 0.3}, "structure": {"cell": {"a": 9.334, "b": 4.562, "c": 16.263}, "sites": [["Rb", "4c", 0.0933, 0.25, 0.1744], ["Pb", "4c", 0.3312, 0.25, 0.9389], ["Br", "4c", 0.1853, 0.25, 0.7845], ["Br", "4c", 0.343, 0.25, 0.5097], ["Br", "4c", 0.4725, 0.25, 0.1178]], "relaxed_in": "r²SCAN+rVV10", "starting_structure": "a calculated one from the Open Quantum Materials Database"}, "ground_state": {"method": "r²SCAN+rVV10", "program": "dft", "energy_above_hull_meV_per_atom": 2, "magnetic_order": "none"}, "notes_on_the_results": {"notes": ["Every transition is moved up by 0.49 eV, which makes the least direct gap 3.76 eV, as in HSE06. The band gap in HSE06 is 3.60 eV, and without phonons nothing is absorbed between the two.", "The transition across r²SCAN+rVV10's least direct gap, at a point near k = (0.39, 0, 0), is weak: its Kane energy 2|p|²/m is 0.40 eV, as a mean over polarisations (0.00 along a, 0.00 along b and 1.2 along c). The first transition at that point whose mean Kane energy is 1 eV or more lies 0.77 eV higher.", "Some polarisation reaches 1 per μm at 3.78 eV, and at 4.07 eV all of them do, a spread of 0.29 eV. By axis, it is first reached at 3.78 eV along a, 4.07 eV along b and 3.78 eV along c.", "Up to 11 eV, the mean ε₂, smoothed by 0.1 eV, has peaks of 8.9 at 5.7 eV and 3.7 at 10.2 eV.", "Spin–orbit coupling, which is left out, narrows the least direct gap by 0.52 eV, and may move the onsets by as much. A solar cell's efficiency could be far from this one."]}, "run_times": {"this_property": ["HSE06 single point with band energies (20 atoms, 8 k-points, bands at 8 k-points): 19 s on 16 vCPUs (AMD EPYC).", "r²SCAN+rVV10 single point with independent-particle optics (20 atoms, 30 k-points, 206 bands, k·p interpolation between the k-points): 74 s on 4 vCPUs (AMD EPYC).", "r²SCAN+rVV10 single point with independent-particle optics (20 atoms, 30 k-points, 1 k-point for the optics, 48 empty bands): 44 s on 4 vCPUs (AMD EPYC).", "Together these used 13 vCPU-minutes."]}}